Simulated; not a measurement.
{"formula": "LaGdOs2P2O2", "space_group": "P4mm", "property": "relaxed structure and formation energy", "method": {"name": "r²SCAN", "program": "our DFT code", "known_error": "On compounds other than oxides and halides in our tests, it missed measured formation enthalpies by 0.06 eV per atom and volumes by 1.6% on average. Its competing phases and elements may have used any of our builds. Put on one zero, their energies agreed within 0.13 meV per atom in nine of ten, but about one magnetic run in fifty ended in another state."}, "notes": ["A learned potential took the relaxation's first steps, and DFT finished it. No distortion of lower symmetry was looked for, except any that an order of spins or orbitals brings, so the crystal may be unstable against one.", "The values with spin–orbit coupling rest on a further run, with no atom moved and the spins started along c. All the others leave it out. In our tests on six compounds, our DFT code and VASP differed by 0.01 eV per atom on average in the coupling's effect on the formation energy.", "The hull is built from a list of measured and predicted phases of these elements, in the same method. Most of those were relaxed by a learned potential and then loosely by DFT, which in a few left the potential's cell as it was.", "In our tests the cohesive energies of 22 transition metals missed by 0.4 eV per atom on average, and a compound carries its elements' errors in proportion.", "The states at the Fermi level are averaged over about 0.1 eV.", "A label such as P1 counts that element's sites, in the structure's order.", "Our list of phases has no other structure of this formula, so none was compared.", "r²SCAN can choose the wrong magnetic order in a metal."], "caution": "Some of these results are doubtful; see the notes after them.", "values": {"formation_energy_eV_per_atom": -2.054, "energy_above_hull_meV_per_atom": 3, "cohesive_energy_eV_per_atom": 6.63, "band_gap_eV": 0.0, "states_at_fermi_level_per_eV_per_atom": 0.19, "unenhanced_sommerfeld_coefficient_mJ_per_K2_per_mol_of_atoms": 0.44, "density_g_per_cm3": 9.55, "volume_Å3_per_atom": 16.76, "magnetic_order": "antiferromagnetic", "kind_of_order_is_decided_in_this_method": false, "net_moment_μB_per_formula_unit": 0.0, "formation_energy_with_spin_orbit_eV_per_atom": -2.041, "band_gap_with_spin_orbit_eV": 0.0, "states_at_fermi_level_with_spin_orbit_per_eV_per_atom": 0.19, "dimensions_of_bonding": 3, "is_polar": true, "nearest_neighbours_Å": {"Gd–O": 2.28, "Os–P": 2.33, "La–O": 2.37}, "neighbours": {"La": "4 O at 2.37 Å and 4 P at 3.38 Å", "Gd": "4 O at 2.28 Å and 4 P at 3.34 Å", "Os": "4 P (2 at 2.33 and 2 at 2.34 Å) and 4 Os at 2.85 Å [OsP₄ tetrahedron, angles 105 to 119°]", "P1": "4 Os at 2.33 Å and 4 Gd at 3.34 Å", "P2": "4 Os at 2.34 Å and 4 La at 3.38 Å", "O": "2 Gd at 2.28 Å and 2 La at 2.37 Å"}, "shortest_distances_of_other_pairs_Å": {"Gd–Os": 3.55, "La–Os": 3.63, "La–Gd": 3.68}, "lowest_mixture_of_other_formulas": [{"formula": "GdOsPO", "space_group": "P4/nmm", "share_of_atoms": 0.5, "formation_energy_eV_per_atom": -2.026, "structure_is_by_analogy": true}, {"formula": "LaOsPO", "space_group": "P4/nmm", "share_of_atoms": 0.5, "formation_energy_eV_per_atom": -2.088, "structure_is_by_analogy": true}], "energy_above_that_mixture_meV_per_atom": 3}, "structure": {"cell": {"a": 4.024, "c": 8.277}, "sites": [["La", "1a", 0, 0, 0], ["Gd", "1b", 0.5, 0.5, 0.2822], ["Os", "2c", 0.5, 0, 0.6351], ["P", "1a", 0, 0, 0.4931], ["P", "1b", 0.5, 0.5, 0.7802], ["O", "2c", 0.5, 0, 0.1514]], "relaxed_in": "r²SCAN", "before_relaxation": {"source": "a calculated one from the Open Quantum Materials Database", "space_group": "P4mm", "cell": {"a": 4.035, "c": 8.224}, "sites": [["La", "1a", 0, 0, 0], ["Gd", "1b", 0.5, 0.5, 0.282], ["Os", "2c", 0.5, 0, 0.6352], ["P", "1a", 0, 0, 0.4895], ["P", "1b", 0.5, 0.5, 0.7838], ["O", "2c", 0.5, 0, 0.1513]]}}, "notes_on_the_results": {"notes": ["Through its 4 P and 4 O, La shares faces with 4 La, edges with 4 Gd and 4 Os, and corners with 4 La and 8 Os. Through its 4 P and 4 O, Gd shares faces with 4 Gd, edges with 4 La and 4 Os, and corners with 4 Gd and 8 Os. Through its 4 P, Os shares edges with 2 La, 2 Gd and 4 Os, and corners with 4 La, 4 Gd and 4 Os (Os–P–Os 118 to 119°).", "The formation energy is relative to double hcp La, ferromagnetic hcp Gd, hcp Os, black P (measured enthalpies usually start from red P or else from white P, which lies higher) and O₂ molecules.", "The magnetic order is undecided, since the lowest states are too close to rank with confidence.", "It has no gap, as the valence and conduction bands overlap, by at least 0.32 eV.", "With spin–orbit coupling it has no gap, as the valence and conduction bands touch. Without it there is none, as they overlap by at least 0.32 eV.", "Its bands, in r²SCAN, touch or overlap only slightly, and that functional can close a real gap."]}, "run_times": {"relaxation_and_ground_state": ["The learned potential PET-OMat, first guess at the structure, which DFT may not use (8 atoms): 8 s on 4 vCPUs (Intel Xeon).", "Our DFT code, r²SCAN single point, 10 runs (spin-polarised): from 11 s (8 atoms, 64 k-points) to 37 s (8 atoms, 648 k-points) on 4 vCPUs, summing to 4.1 min.", "Our DFT code, r²SCAN single point, 2 runs (16 atoms, spin-polarised): 13 s (144 k-points, light settings) and 31 s (360 k-points) on 16 vCPUs.", "Our DFT code, r²SCAN relaxation, 4 runs (spin-polarised): from 16 s (8 atoms, 294 k-points, 6 steps) to 56 s (16 atoms, 360 k-points, 7 steps) on 16 vCPUs, summing to 1.9 min.", "Our DFT code, r²SCAN single point with band energies, 4 runs (16 atoms, 360 k-points, spin-polarised): from 23 s (bands at 10 k-points) to 63 s (bands at 289 k-points) on 16 vCPUs, summing to 2.7 min.", "Our DFT code, r²SCAN single point with density of states (16 atoms, 64 k-points, 512-point k-mesh for the density of states, spin-polarised): 23 s on 16 vCPUs (AMD EPYC).", "Our DFT code, r²SCAN+SOC single point with density of states (16 atoms, 64 k-points, 512-point k-mesh for the density of states): 2.5 min on 16 vCPUs (AMD EPYC).", "Our DFT code, r²SCAN+SOC single point with band energies (16 atoms, 64 k-points, bands at 12 k-points): 40 s on 16 vCPUs (Intel Xeon).", "Together these used 2.7 vCPU-hours."]}}